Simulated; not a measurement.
{"material": "amorphous Si₈₇Ca₁₃ oxynitride with 14% N", "family": "silicate glasses and oxynitrides", "design": {"base": "Si", "second": "Ca", "second_percent": 13, "third": null, "third_percent": 0, "fourth": null, "fourth_percent": 0, "nitrogen": 14}, "nominal_atomic_percent": {"Ca": 4.73, "N": 8.9, "O": 54.7, "Si": 31.66}, "method": "The learned potential PET-MAD-S 1.6 cooled 6 melts of about 100 atoms (starting temperature 3600 to 4400 K) at 79 to 97 K/ps, with its pressure corrected to DFT's, to 45% of their starting temperature, and then to 300 K in a few ps. r²SCAN+rVV10 then relaxed each glass's atoms and volume at 0 K. Springs kept the hot anions from pairing. So fast a quench leaves more disorder than a real glass has, and the composition may really crystallise or unmix. VASP then calculated the cells in r²SCAN+rVV10 at one k-point, without spin. A cell counts as relaxed if no force is over 0.15 eV/Å. A learned potential proposes how the ions follow a strain or a field, and directions in which it slides are pinned. That can leave one cell's modulus a fifth too high. The moduli are Voigt's averages, an upper bound. Neighbours are counted within 1.32 times the cation's usual distance to its three nearest anions, and their means are over the cations. The mean bond length averages each kind of bond's median. The formation energy is from the elements' crystals and molecules, whose runs had their own cutoff and k-meshes, with no correction. The electrons' responses are plain r²SCAN's. The spectrum is of independent electrons on a finer mesh, with the empty bands raised by HSE06's shift. Tauc's line is fitted where α is 30,000 to 200,000 per cm, and no gap is given where it ends well below the cells' lowest transitions. The index is at 633 nm, from ε∞ in a finite field, with that spectrum's dispersion.", "check_against_measurements": {"summary": "Against measurements on dense films and bulk glasses of oxides and oxynitrides, this method's mean error, and its root-mean-square error in a change, were: density 1% low and 5% (45 cases); Young's modulus 18% low and 21% (29 cases); index 1% high and 3% (34 cases); dielectric constant κ 3% low and 37% (76 cases); Tauc gap 13% low and 23% (31 cases, and 1 with no value). Over amorphous materials of all sorts, they were 1% high and 2% for 50 bond lengths, and 1% high and 13% for 53 coordination numbers. No formation energy or thermal conductivity was compared.", "properties": {"density": {"bar": "met", "least_change_taken_as_resolved": "12%"}, "Young's modulus": {"bar": "missed, with an error in a change of 21% (23% among films), against a bar of 11% and 64% for predicting no change", "least_change_taken_as_resolved": "26%"}, "refractive index": {"bar": "missed, with an error in a change of 4.1% among films, against a bar of 3.5% and 19% for predicting no change", "least_change_taken_as_resolved": "7%"}, "dielectric constant κ": {"bar": "missed, with an error in a change of 37% (45% among films), against a bar of 15% and 90% for predicting no change", "least_change_taken_as_resolved": "45%"}, "Tauc gap": {"bar": "missed, with an error in a change of 23%, against a bar of 9% and 39% for predicting no change", "least_change_taken_as_resolved": "26%"}, "mean bond length": {"bar": "missed, with an error in a change of 2.7% among films, against a bar of 2% and 22% for predicting no change", "least_change_taken_as_resolved": "4%"}, "mean coordination number": {"bar": "missed, with an error in a change of 13% (15% among films), against a bar of 10% and 69% for predicting no change", "least_change_taken_as_resolved": "17%"}}}, "density_g_per_cm3": {"mean": 2.434, "standard_error": 0.055, "cells": 6}, "youngs_modulus_gpa": {"mean": 84.6, "standard_error": 7.233, "cells": 5}, "refractive_index": {"mean": 1.56, "standard_error": 0.006, "cells": 4}, "static_dielectric_constant": {"mean": 5.328, "standard_error": 0.171, "cells": 4}, "tauc_gap_ev": {"mean": 5.845, "standard_error": 0.138, "cells": 4}, "mean_coordination": {"mean": 4.216, "standard_error": 0.028, "cells": 6}, "mean_bond_length_angstrom": {"mean": 1.783, "standard_error": 0.011, "cells": 6}, "formation_energy_ev_per_atom": {"mean": -2.697, "standard_error": 0.014, "cells": 6}, "reuss_lower_bound_on_youngs_modulus_gpa": 75.425, "neighbours": {"Ca": {"N": {"number": 1.036, "median_distance_angstrom": 2.517}, "O": {"number": 4.607, "median_distance_angstrom": 2.439}}, "N": {"Ca": {"number": 0.537, "median_distance_angstrom": 2.517}, "Si": {"number": 2.556, "median_distance_angstrom": 1.716}}, "O": {"Ca": {"number": 0.394, "median_distance_angstrom": 2.439}, "Si": {"number": 1.905, "median_distance_angstrom": 1.628}}, "Si": {"N": {"number": 0.726, "median_distance_angstrom": 1.716}, "O": {"number": 3.279, "median_distance_angstrom": 1.628}}}, "spectrum": {"note": "Near and below the gap it includes the defect states that so fast a quench leaves.", "photon_energy_ev": [4.8, 5.3, 5.8, 6.3, 6.8, 7.3, 7.8, 8.3, 8.8], "epsilon_2": [0.004, 0.016, 0.035, 0.082, 0.168, 0.337, 0.562, 0.812, 1.049]}, "notes_on_the_results": {"remarks": ["Cell 1 gave no elastic constants. They came out unstable, which this method's noise can cause.", "HSE06's highest filled and lowest empty levels at Γ, which may be a defect's, lie 4.91, 4.36, 3.74, 4.85 eV apart in the cells. It puts the six levels on each side of the gap 1.00 eV further apart, on average, than r²SCAN does.", "Tauc's line is fitted to the cells' mean r²SCAN spectrum of independent electrons, raised by that much, where α is 30,000 to 200,000 cm⁻¹. α first reaches 10,000 cm⁻¹ at 6.10 eV and 100,000 cm⁻¹ at 7.65 eV.", "The cells' own indices are 1.572, 1.543, 1.565, 1.559, and those cells' mean density is 2.382 g/cm³."]}, "run_times": ["melt and quench on the learned potential PET-MAD-S 1.6 (with VASP's single points, to correct its pressure), 6 runs (96 to 104 atoms): 3,801 to 4,262 s each on 4 vCPUs (Intel Xeon).", "r²SCAN+rVV10 relaxation in VASP, 6 runs (96 to 104 atoms): 430 to 1,670 s each on 16 vCPUs (AMD EPYC, Intel Xeon).", "r²SCAN response to a field in VASP, 4 runs (96 to 104 atoms): 866 to 1,873 s each on 16 vCPUs (AMD EPYC, Intel Xeon).", "r²SCAN+rVV10 force constants in VASP, 4 runs (96 to 104 atoms): 708 to 767 s each on 16 vCPUs (AMD EPYC).", "r²SCAN+rVV10 elastic constants in VASP, with no result: 693 s on 16 vCPUs (Intel Xeon).", "HSE06 levels in VASP, 4 runs (96 to 104 atoms): 164 to 200 s each on 16 vCPUs (AMD EPYC, Intel Xeon).", "r²SCAN optical spectrum in VASP, 4 runs (96 to 104 atoms): 373 to 726 s each on 16 vCPUs (AMD EPYC, Intel Xeon).", "r²SCAN response to a field in VASP (again, by damped steps, as the Born charges had missed their sum rule), 2 runs (96 to 102 atoms): 1,322 to 2,069 s each on 16 vCPUs (AMD EPYC, Intel Xeon).", "r²SCAN+rVV10 elastic constants in VASP, 5 runs (96 to 104 atoms): 736 to 1,494 s each on 16 vCPUs (AMD EPYC, Intel Xeon)."]}